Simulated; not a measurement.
{"series": "RhF6* + AlH2* → RhF5* + AlH2F*, on the clean faces of conductors", "what_changes": "the face", "about": "These values are gathered from the members' own records, and the series may have further members that aren't given here. A pair of members is compared in the methods that have both. The methods disagree on it if two put it in opposite orders, each by more than any stated margin, and it's otherwise too close to tell if one is within that margin. Signs are counted likewise. A percentage is null where the mean size is within the margin. Agreement between methods doesn't show that they're right.", "quantities": [{"quantity": "the reaction's energy, in eV", "methods_and_checks": ["Plane-wave PAW DFT. rev-vdW-DF2 made the structures and vibrations, from starts that learned potentials proposed, and r²SCAN+rVV10, optB88-vdW and RPBE are single points on those structures. optB88-vdW is close kin to rev-vdW-DF2, so their agreement shows little, and RPBE has no dispersion, so it binds large fragments too weakly. A star marks what is adsorbed. Each fragment is alone in its cell on a clean face, where a film that grows is crowded and rough. Energies are electronic, with no zero-point energy unless they say so. Against 9 binding energies of H, O and small molecules on Ru, Rh and Ir, derived from measurements, the mean absolute error was 0.33 eV (29% of the mean size) in rev-vdW-DF2, 0.49 (43%) in r²SCAN+rVV10, 0.33 (29%) in optB88-vdW and 0.29 (25%) in RPBE. In rev-vdW-DF2, all of them were too strong. RPBE's error is mostly that of NH₃ and two alkanes, which it binds too weakly or not at all. In rev-vdW-DF2, 7 differences between them of over 0.2 eV (0.61 on average) were 25% off, and 100% had the right sign. So rev-vdW-DF2 missed our pass mark (0.2 eV and 25%, with differences under 50% off and 85% right in sign). Trends between faces are barely tested. No measured case had a halogen, a precursor or a large ligand, or was on Mo or a compound. In all 26 whole reactions that were checked against tabulated enthalpies (of metal halides, carbonyls and RuO₄), all four methods put the way from the gaseous precursor to the film too far uphill, by a mean 1.6 to 1.9 eV a molecule (47% to 57% of the mean size). Their spread doesn't show this error, and how it's shared among the steps is unknown."], "members": [{"member": "Rh(111)", "note": "RhF6* is taken as it lands from the gas, with no full bond from its Rh to the slab. A form with one may be much lower, and may be the one in which it lands on another face. RhF6* has a moment, but r²SCAN+rVV10 would make the whole slab a magnet. So that method ran without spin, and its energy includes rev-vdW-DF2's change with spin, of -0.07 eV. AlH2* is 0.18 eV higher in rev-vdW-DF2 in the lowest pose found with no bond past the usual limit. AlH2F* is 1.18 eV higher in rev-vdW-DF2 in the lowest pose found with no bond past the usual limit.", "rev-vdW-DF2": -3.43, "r²SCAN+rVV10": -3.89, "optB88-vdW": -3.35, "RPBE": -3.03}, {"member": "RhAl(110)", "note": "RhF6* is taken as it lands from the gas, with no full bond from its Rh to the slab. A form with one may be much lower, and may be the one in which it lands on another face.", "rev-vdW-DF2": -4.51, "r²SCAN+rVV10": -4.84, "optB88-vdW": -4.54, "RPBE": -4.48}], "agreement": {"margin": 0.05, "all methods but RPBE": {"on_each_member's_sign": {"agree": 2, "disagree": 0}, "on_each_pair's_order": {"agree": 1, "disagree": 0}}, "all methods": {"on_each_member's_sign": {"agree": 2, "disagree": 0}, "on_each_pair's_order": {"agree": 1, "disagree": 0}}, "r²SCAN+rVV10 against rev-vdW-DF2": {"on_each_member's_sign": {"agree": 2, "disagree": 0}, "on_each_pair's_order": {"agree": 1, "disagree": 0}, "mean_difference": -0.395, "mean_absolute_difference_as_percent_of_the_mean_size": 9.9, "mean_absolute_difference_in_changes_between_members_as_percent_of_their_mean_size": 12.0}, "optB88-vdW against rev-vdW-DF2": {"on_each_member's_sign": {"agree": 2, "disagree": 0}, "on_each_pair's_order": {"agree": 1, "disagree": 0}, "mean_difference": 0.025, "mean_absolute_difference_as_percent_of_the_mean_size": 1.4, "mean_absolute_difference_in_changes_between_members_as_percent_of_their_mean_size": 10.2}, "RPBE against rev-vdW-DF2": {"on_each_member's_sign": {"agree": 2, "disagree": 0}, "on_each_pair's_order": {"agree": 1, "disagree": 0}, "mean_difference": 0.215, "mean_absolute_difference_as_percent_of_the_mean_size": 5.4, "mean_absolute_difference_in_changes_between_members_as_percent_of_their_mean_size": 34.3}}}]}